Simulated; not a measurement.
{"formula": "BiInS", "space_group": "C2/m", "property": "infrared spectrum", "method": {"name": "r²SCAN+rVV10, from the harmonic vibrations at Γ and the Born charges, with the response to a field in r²SCAN", "program": "dft", "known_error": "In our tests of r²SCAN on 200 measured infrared and Raman lines of 41 crystals, half of the frequencies were within 1.6% and nine in ten within 7%, soft ones worst, but no intensity was compared with a measurement."}, "notes": ["By symmetry, the optical modes are 6Ag + 3Bg, seen in Raman spectra alone; and 2Au + 4Bu, seen in infrared spectra alone.", "The lines are at their harmonic, transverse frequencies. Stability away from Γ wasn't calculated. Only some are described one by one, mostly the strongest. Intensities are areas, averaged over directions and for a mole of the formula as it's written. A relative one has the largest as 100, and is null where symmetry forbids the line. Brackets give the direction of the field that is absorbed. Only the main shares of the kinetic energy are given. A line with no motion named may still stretch bonds.", "The remaining notes are on the crystal's structure and ground state.", "The ground state's two gaps alone don't show whether spin–orbit coupling has inverted the bands.", "Without spin–orbit coupling, the gap in r²SCAN+rVV10 of a compound of Pb, Bi or Po can be far wider than the real one, as it is in PbTe and Bi₂Te₃.", "With spin–orbit coupling a gap in r²SCAN+rVV10 is usually too narrow, unless the bands are inverted, so it needn't be nearer the real one than the gap without."], "caution": "Some of these results are doubtful; see the notes after them.", "structure": {"cell": {"a": 12.484, "b": 4.084, "c": 7.803, "beta": 115.59}, "sites": [["Bi", "4i", 0.1512, 0, 0.4435], ["In", "4i", 0.1706, 0, 0.0924], ["S", "4i", 0.3873, 0, 0.1292]], "relaxed_in": "r²SCAN+rVV10", "starting_structure": "a calculated one from the Alexandria database"}, "values": {"infrared_active_lines": 6, "strongest_line_cm-1": 223, "its_intensity_km_per_mol": 413, "total_intensity_km_per_mol": 961, "highest_polar_longitudinal_frequency_cm-1": 273, "lines": [{"frequency_cm-1": 41, "symmetry": "Au (∥ b)", "relative_intensity": 0, "raman_active": false, "kinetic_energy": "In 48%, Bi 41%"}, {"frequency_cm-1": 214, "symmetry": "Bu (⊥ b)", "relative_intensity": 86, "raman_active": false, "kinetic_energy": "S 72%, In 27%", "motion": "stretches In–S"}, {"frequency_cm-1": 223, "symmetry": "Au (∥ b)", "relative_intensity": 100, "raman_active": false, "kinetic_energy": "S 81%, In 19%", "motion": "stretches In–S"}, {"frequency_cm-1": 251, "symmetry": "Bu (⊥ b)", "relative_intensity": 45, "raman_active": false, "kinetic_energy": "S 74%, In 25%", "motion": "stretches In–S"}, {"frequency_cm-1": 266, "symmetry": "Ag", "relative_intensity": null, "raman_active": true, "kinetic_energy": "S 85%", "motion": "stretches In–S"}], "all_absorbing_lines_cm-1": [41, 49, 136, 214, 223, 251], "their_relative_intensities": [0, 0, 1, 86, 100, 45]}, "ground_state": {"method": "r²SCAN+rVV10", "program": "dft", "energy_above_hull_meV_per_atom": 50, "magnetic_order": "none"}, "notes_on_the_results": {"notes": ["The second strongest line, at 214 cm⁻¹, is 86% as strong as the strongest, so a small error could make them change places.", "The Born charges, as means over directions and each element's atoms, are 0.19 for Bi, 2.63 for In and −2.82 for S.", "Spin–orbit coupling more than halves the gap in r²SCAN+rVV10, so these values, which leave it out, may be far off.", "The remaining notes are on the crystal's structure and ground state.", "The crystal lies 50 meV per atom above another structure of this formula, one built by analogy with a form of BiInTe, in space group Pnma."]}, "run_times": {"this_property": ["r²SCAN+rVV10 finite-difference Γ-point phonons with their ground state (6 atoms, 240 k-points): 4.6 min on 16 vCPUs (Intel Xeon).", "r²SCAN DFPT permittivity and Born charges with their ground state (6 atoms, 240 k-points, 2,000-point k-mesh for the field's response in a reduced basis): 12 min on 16 vCPUs (Intel Xeon).", "Together these used 4.3 vCPU-hours."]}}